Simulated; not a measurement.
{"formula": "Sc4Ru2ZnGa", "space_group": "R-3m", "property": "orbital make-up of the electronic states", "method": {"name": "r²SCAN, with Löwdin's projections of the states", "program": "our DFT code", "known_error": "In our tests on 61 crystals, our DFT code and VASP agreed within 0.05 eV on a centre and 1 point on a share nine times in ten, but another choice of orbitals often changes a share by 10 to 60% of itself, and typically moves a centre by 0.1 eV, or by 0.3 for an early metal's d and 0.7 for a metal's p."}, "notes": ["Our DFT code projects the states on free atoms' orbitals, made orthogonal by Löwdin's method, and our own script averages over energy, so counts and shares are approximate.", "A shell's centre is the mean energy of the middle 80% of its filled states, over all its element's atoms, and its marks are the means around their 10% and 90% points. Its count includes its share of the bonds, so a formally empty shell has one too.", "In our tests against measurement (in arXiv:1505.05245 and arXiv:2007.11150), r²SCAN put the d states of Zn and Cd 1.6 to 3.2 eV too high.", "Energies are from the Fermi level, and states are counted down to −12 eV, or −17 for Sc 3d, Zn 3d, Ga 4s and Ga 4p. A shell may have gaps between its marks, so its centre is a mean and needn't be a level. Weight in a distant band can pull a mark far out, and the centre too.", "Densities of states are of both spins, and are converged to about 5%, except beside narrow peaks and in dips. Those at the Fermi level are averaged over about 0.1 eV, so beside a steep edge they take in its tail.", "The rest of the states lies in shells that aren't named, such as most elements' outer s, or in no orbital, as between the atoms. Most metals' empty p shells aren't projected on, so their neighbours' counts and shares take in part of that weight.", "The d shell of Sc is wide enough to take in part of the neighbours' states, so its weight in the filled states and at the Fermi level can be too high."], "structure": {"cell": {"a": 4.607, "c": 22.577}, "sites": [["Sc", "6c", 0, 0, 0.1239], ["Sc", "6c", 0, 0, 0.374], ["Ru", "6c", 0, 0, 0.2495], ["Zn", "3a", 0, 0, 0], ["Ga", "3b", 0, 0, 0.5]], "relaxed_in": "r²SCAN", "starting_structure": "a calculated one from the Alexandria database"}, "values": {"filled_shells": {"Sc 3d": {"electrons_per_atom": 1.9, "centre_eV": -1.93, "lower_mark_eV": -4.4, "upper_mark_eV": -0.4}, "Ru 4d": {"electrons_per_atom": 7.5, "centre_eV": -2.06, "lower_mark_eV": -3.1, "upper_mark_eV": -1.2}, "Zn 3d": {"electrons_per_atom": 9.9, "centre_eV": -7.4, "lower_mark_eV": -7.4, "upper_mark_eV": -7.3}, "Ga 4s": {"electrons_per_atom": 1.2, "centre_eV": -6.82, "lower_mark_eV": -7.7, "upper_mark_eV": -3.1}, "Ga 4p": {"electrons_per_atom": 2.7, "centre_eV": -2.4, "lower_mark_eV": -4.0, "upper_mark_eV": -0.5}}, "states_at_the_fermi_level_per_eV_per_atom": 0.55, "mean_states_per_eV_per_atom_in_ranges_from_the_fermi_level": {"−1.5 to 0 eV": 0.57, "−0.3 to 0 eV": 0.53, "0 to 0.3 eV": 0.5, "0 to 1.5 eV": 0.6}, "shares_at_the_fermi_level_percent": {"Sc 3d": 44, "Ru 4d": 27, "Ga 4p": 9, "Ga 4s": 2, "the rest": 17}, "states_at_the_fermi_level_per_eV_per_atom_of_its_element": {"Sc 3d": 0.48, "Ru 4d": 0.59, "Zn 3d": 0.017, "Ga 4s": 0.11, "Ga 4p": 0.39}}, "ground_state": {"method": "r²SCAN", "program": "our DFT code", "energy_above_hull_meV_per_atom": 53, "magnetic_order": "none"}, "notes_on_the_results": {"notes": ["Within 1.5 eV of the Fermi level the density of states, per eV and atom and averaged over about 0.1 eV, is highest (1.06) at +1.30 eV. Within 1.5 eV of the Fermi level it is lowest (0.30) at −1.05 eV."]}, "run_times": {"this_property": ["Our DFT code, r²SCAN single point with density of states (8 atoms, 9×9×9 k-mesh, 17×17×17 k-mesh for the density of states): 26 s on 16 vCPUs (AMD EPYC)."]}}